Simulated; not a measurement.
{"material": "amorphous SiO₂/largely crystalline HfO₂ with an oxide layer of 50% Dy and 50% V", "family": "dipole layers between amorphous silica and largely crystalline hafnia", "design": {"dopant": "Dy", "codopant": "V", "share": 50}, "added_cations_1e14_per_cm2": {"Dy": 3.63, "V": 3.63}, "method": "Learned potentials made this structure. NEP89 quenched the two films, and PET-MAD relaxed them, and then, with every mass set to 25 u, melted the middle of the stack at 5000 K, held it at 3200 K for 4.5 ps, cooled it to 1400 K in 9 ps and then to 100 K, and relaxed it. r²SCAN in our DFT code at 500 eV (PAW, Γ point, dipole correction) then relaxed it for up to 12 steps, towards 0.12 eV/Å. Atoms tagged 0 stayed where the potentials put them, and those tagged 2 moved as one body. The undoped stacks' and crystalline oxides' values were calculated beforehand in our DFT code, with the same PAW files. A threshold shift is the vacuum step of a blank, which is the same stack with a layer of HfO₂, less this stack's. The learned potential is poor for open 4f shells, so it melted Y in place of Dy, and only the DFT relaxation tells the two apart. There Dy is trivalent, with its 4f electrons held in the core, so their levels are left out of the gap.", "check_against_measurements": "This method missed its check: for six elements, differences between mean shifts were 0.32 V off, where 0.25 was allowed and predicting no change gives 0.44. That supports a large change's direction, and not its size. The other quantities are unchecked. Measured with Dy alone, in other stacks: about −0.25 V from a 1 nm cap, of which an unknown share reached the interface (Van Elshocht et al., Journal of Vacuum Science and Technology B 27, 209, 2009). No measured shift was compared for V.", "limits": "There is no silicon channel, gate metal or fixed charge, and the layer was put at the interface by hand. The potentials have no explicit long-range electrostatics. PET-MAD's energies favour large dipoles more than r²SCAN's do, so it probably exaggerates differences between layers. The slab's free faces can set its gap. The melt's height is fixed by an assumed volume for each oxide, which the added thickness mostly repeats.", "note": "This is one small glass. Its step scatters from glass to glass by 0.6 to 1.2 V, depending on the layer, so only the mean of many is a prediction. A state's shares are as our DFT code divides it among the atoms, and another division would give other shares.", "caution": "Some of these results are doubtful; see the notes after them.", "zero_of_the_shifts": "The blank only adds HfO₂ to HfO₂, which should shift nothing, yet its vacuum step lies 0.26 ± 0.05 V from that of the stack with no layer, for an unknown cause. So the zero of these shifts is unsure by about that much, and those from the blank were mostly more negative than the measured ones.", "threshold_shift_of_all_cells_V": {"mean": -0.297, "standard_error": 0.083, "cells": 126, "mean_from_the_stack_with_no_layer": -0.037}, "r2SCAN": {"vacuum_step_hafnia_less_silica_eV": -1.218, "slab_gap_eV": 2.707, "highest_filled_state_shares": {"O": 0.96, "Si": 0.0, "Hf": 0.04, "Dy": 0.0, "V": 0.0}, "lowest_empty_state_shares": {"O": 0.26, "Si": 0.0, "Hf": 0.03, "Dy": 0.0, "V": 0.7}, "threshold_shift_V": -0.781, "largest_force_left_eV_per_angstrom": 0.371, "dopants": {"Dy": {"effective_coordination_number": 5.28, "oxygen_bond_angstrom": 2.26, "share_of_its_oxygens_on_Si": 0.09, "share_of_its_oxygens_on_Hf": 0.77}, "V": {"effective_coordination_number": 3.85, "oxygen_bond_angstrom": 1.721, "share_of_its_oxygens_on_Si": 0.0, "share_of_its_oxygens_on_Hf": 0.81}}, "Si_O_Si_bridges": 47, "oxygens_on_one_Si": 2, "O_O_bonds": 0}, "HSE06_on_that_structure": {"vacuum_step_hafnia_less_silica_eV": -1.318, "slab_gap_eV": 3.98}, "structure_from_the_learned_potentials": {"cell_angstrom": [10.5, 10.5, 30.0], "elements": "O O O O Si O O Si O O O Si O O Si O O Si O O O O O O O O O O Si O Si O Si O O Si O Si O O O O Si O Si O O Si O O Si Si Si O O Si O O O O O Si Si O Si Si O Si Si Si O O O O O O O O O O O Hf Hf O Hf Hf O O O O O O O O O O O O O Hf O Hf O Hf O O O Hf O O O O Hf O O O O O Hf O Hf O Hf Hf Hf Hf Hf Hf Hf Hf O O O Hf Hf O O Hf O O O Hf O Hf O Dy O Dy O O O Dy O V V O O O O O Dy O O O O O V V", "tags": "101111010100111100110011010010011000100010010101010101110000000101001001112111112221212111222121222222121211122211112212112111112122122222221112111111111111111111111111", "positions_angstrom": [[1.149, 2.043, 9.932], [8.316, 8.392, 5.62], [4.897, 6.208, 13.808], [4.962, 4.332, 11.928], [1.509, 2.212, 11.502], [8.921, 4.755, 12.431], [6.318, 6.711, 5.441], [4.126, 3.591, 10.692], [1.421, 1.264, 5.695], [6.485, 0.62, 10.59], [6.534, 1.057, 6.12], [5.37, 5.598, 6.133], [4.249, 9.784, 10.434], [4.103, 4.825, 9.628], [8.789, 9.045, 11.678], [0.239, 2.869, 12.238], [9.181, 1.003, 5.761], [1.27, 0.757, 8.992], [7.879, 10.095, 12.555], [8.235, 2.149, 11.904], [0.269, 9.429, 5.896], [5.67, 9.144, 5.928], [8.747, 7.586, 12.452], [3.363, 7.476, 9.281], [2.613, 5.385, 7.736], [6.795, 6.095, 11.779], [7.86, 4.992, 8.297], [8.038, 2.604, 7.478], [5.264, 5.965, 12.276], [3.978, 0.631, 5.896], [2.709, 4.539, 6.352], [9.063, 6.185, 10.254], [3.661, 8.271, 10.69], [3.137, 3.019, 6.649], [5.168, 0.045, 8.193], [8.206, 8.943, 8.52], [1.201, 9.902, 9.827], [0.126, 0.5, 6.278], [1.202, 4.577, 5.759], [2.591, 0.856, 8.065], [2.788, 3.195, 11.55], [9.595, 8.329, 7.941], [6.825, 8.054, 6.202], [4.556, 7.181, 11.458], [2.78, 1.459, 6.564], [4.539, 2.134, 9.996], [8.992, 4.563, 5.958], [8.385, 6.132, 11.744], [10.44, 6.802, 5.967], [1.766, 6.996, 15.087], [10.389, 5.257, 6.44], [1.318, 9.773, 11.444], [3.793, 6.082, 8.576], [10.322, 9.486, 11.983], [9.379, 3.644, 10.083], [7.053, 1.028, 12.087], [3.939, 5.173, 5.464], [8.042, 10.459, 7.954], [7.034, 8.044, 7.831], [0.086, 0.824, 7.891], [4.993, 6.322, 7.533], [9.786, 8.22, 6.326], [7.77, 4.099, 6.948], [8.305, 8.952, 10.142], [9.235, 4.966, 9.167], [5.081, 0.55, 9.77], [6.305, 4.276, 6.289], [5.329, 0.082, 6.57], [9.288, 3.338, 11.684], [7.97, 1.132, 6.843], [10.423, 5.112, 8.075], [2.342, 8.541, 11.632], [2.179, 5.755, 19.891], [9.864, 3.564, 20.885], [5.756, 7.086, 24.505], [7.412, 6.522, 19.99], [4.586, 3.644, 20.96], [2.55, 0.297, 17.246], [6.959, 0.725, 19.537], [3.881, 1.773, 19.16], [8.518, 1.834, 22.742], [1.798, 8.831, 24.131], [4.384, 0.082, 23.032], [4.672, 5.206, 18.828], [9.632, 3.584, 23.032], [8.576, 7.033, 18.368], [5.796, 5.329, 22.549], [4.469, 8.902, 18.682], [3.325, 1.001, 14.524], [7.567, 5.392, 17.399], [8.197, 7.08, 24.557], [2.946, 0.082, 24.556], [3.269, 5.332, 22.744], [5.635, 0.199, 16.789], [0.505, 7.084, 24.503], [2.447, 4.822, 16.98], [5.756, 3.582, 24.507], [0.548, 8.83, 22.546], [2.946, 3.582, 24.559], [1.797, 5.332, 24.131], [8.197, 0.081, 24.555], [7.05, 8.831, 24.132], [4.765, 7.004, 20.718], [1.798, 1.83, 24.131], [10.05, 7.059, 20.829], [0.546, 5.332, 22.545], [1.084, 0.228, 19.328], [0.307, 9.073, 20.315], [7.059, 8.331, 18.145], [3.269, 1.833, 22.743], [8.52, 8.831, 22.742], [8.517, 5.333, 22.741], [3.418, 6.995, 18.942], [7.143, 3.264, 20.575], [10.259, 5.257, 18.42], [5.996, 3.042, 18.252], [8.197, 3.583, 24.559], [5.796, 1.824, 22.549], [3.513, 5.884, 15.248], [0.546, 1.823, 22.547], [3.796, 3.458, 18.019], [4.569, 0.042, 20.87], [7.049, 1.83, 24.133], [7.292, 1.2, 17.439], [3.077, 10.343, 19.264], [0.404, 5.31, 20.428], [8.736, 1.959, 20.346], [5.949, 5.183, 20.433], [4.383, 3.583, 23.035], [5.492, 1.913, 20.42], [2.946, 7.081, 24.557], [5.797, 8.83, 22.549], [2.288, 8.592, 20.06], [9.634, 0.083, 23.03], [7.049, 5.332, 24.133], [3.269, 8.832, 22.742], [0.506, 3.584, 24.501], [4.384, 7.084, 23.032], [5.756, 0.083, 24.505], [0.505, 0.082, 24.503], [9.477, 0.104, 20.949], [5.547, 8.521, 16.708], [6.872, 8.204, 15.34], [9.634, 7.082, 23.03], [4.119, 2.327, 16.433], [4.537, 2.865, 14.248], [5.25, 4.559, 15.984], [6.122, 8.768, 20.207], [3.995, 9.271, 15.59], [0.511, 9.443, 15.805], [1.742, 7.646, 17.682], [8.719, 8.978, 15.042], [3.012, 4.281, 14.357], [3.799, 0.417, 16.0], [0.921, 4.127, 17.573], [4.281, 6.945, 16.947], [5.975, 1.539, 13.119], [7.418, 2.839, 16.137], [9.644, 7.285, 16.364], [0.32, 2.974, 16.548], [0.226, 0.727, 17.315], [8.614, 0.15, 16.413], [1.694, 3.217, 18.75], [9.734, 8.629, 18.736], [1.806, 0.702, 12.056], [9.077, 1.838, 18.433], [0.849, 7.817, 16.281], [6.598, 4.102, 16.929]]}, "structure_after_r2SCAN": {"cell_angstrom": [10.5, 10.5, 30.0], "elements": "O O O O Si O O Si O O O Si O O Si O O Si O O O O O O O O O O Si O Si O Si O O Si O Si O O O O Si O Si O O Si O O Si Si Si O O Si O O O O O Si Si O Si Si O Si Si Si O O O O O O O O O O O Hf Hf O Hf Hf O O O O O O O O O O O O O Hf O Hf O Hf O O O Hf O O O O Hf O O O O O Hf O Hf O Hf Hf Hf Hf Hf Hf Hf Hf O O O Hf Hf O O Hf O O O Hf O Hf O Dy O Dy O O O Dy O V V O O O O O Dy O O O O O V V", "tags": "101111010100111100110011010010011000100010010101010101110000000101001001112111112221212111222121222222121211122211112212112111112122122222221112111111111111111111111111", "positions_angstrom": [[1.064, 2.01, 9.946], [8.316, 8.392, 5.62], [4.797, 5.656, 13.761], [5.184, 4.22, 11.659], [1.578, 2.27, 11.463], [9.024, 4.76, 12.45], [6.318, 6.711, 5.441], [4.21, 3.543, 10.554], [1.421, 1.264, 5.695], [6.685, 0.629, 10.398], [6.534, 1.057, 6.12], [5.37, 5.598, 6.133], [4.488, 9.684, 10.487], [4.181, 4.767, 9.488], [8.95, 9.029, 11.646], [0.321, 2.892, 12.251], [9.181, 1.003, 5.761], [1.27, 0.757, 8.992], [8.005, 10.073, 12.416], [8.312, 2.152, 11.908], [0.269, 9.429, 5.896], [5.67, 9.144, 5.928], [8.905, 7.55, 12.449], [3.423, 7.443, 9.36], [2.613, 5.385, 7.736], [6.873, 6.11, 11.942], [7.86, 4.992, 8.297], [8.038, 2.604, 7.478], [5.324, 5.753, 12.254], [3.978, 0.631, 5.896], [2.709, 4.539, 6.352], [9.041, 6.182, 10.245], [3.807, 8.211, 10.766], [3.137, 3.019, 6.649], [5.168, 0.045, 8.193], [8.206, 8.943, 8.52], [1.322, 9.902, 9.829], [0.126, 0.5, 6.278], [1.202, 4.577, 5.759], [2.591, 0.856, 8.065], [2.783, 3.312, 11.294], [9.595, 8.329, 7.941], [6.825, 8.054, 6.202], [4.614, 7.057, 11.55], [2.78, 1.459, 6.564], [4.584, 2.031, 9.982], [8.992, 4.563, 5.958], [8.439, 6.102, 11.751], [10.44, 6.802, 5.967], [1.815, 5.764, 14.855], [10.389, 5.257, 6.44], [1.474, 9.805, 11.443], [3.793, 6.082, 8.576], [10.48, 9.455, 11.957], [9.406, 3.66, 10.095], [7.211, 0.949, 11.926], [3.939, 5.173, 5.464], [8.042, 10.459, 7.954], [7.034, 8.044, 7.831], [0.086, 0.824, 7.891], [4.993, 6.322, 7.533], [9.786, 8.22, 6.326], [7.77, 4.099, 6.948], [8.406, 8.889, 10.131], [9.235, 4.966, 9.167], [5.196, 0.497, 9.762], [6.305, 4.276, 6.289], [5.329, 0.082, 6.57], [9.366, 3.338, 11.694], [7.97, 1.132, 6.843], [10.423, 5.112, 8.075], [2.498, 8.586, 11.676], [2.411, 4.124, 19.514], [10.073, 2.126, 20.598], [5.981, 5.639, 24.217], [7.603, 5.101, 19.742], [4.758, 2.228, 20.643], [2.738, -1.097, 17.062], [7.166, -0.662, 19.26], [3.972, 0.344, 19.011], [8.744, 0.387, 22.455], [2.024, 7.384, 23.843], [4.61, -1.364, 22.744], [4.91, 3.802, 18.514], [9.858, 2.137, 22.744], [8.72, 5.595, 18.106], [6.022, 3.882, 22.261], [4.651, 7.51, 18.44], [3.528, -0.38, 14.358], [7.624, 4.023, 17.12], [8.423, 5.633, 24.269], [3.171, -1.365, 24.268], [3.495, 3.886, 22.456], [5.8, -1.126, 16.543], [0.73, 5.637, 24.215], [2.534, 3.458, 16.762], [5.981, 2.135, 24.219], [0.773, 7.383, 22.258], [3.172, 2.135, 24.271], [2.023, 3.885, 23.843], [8.422, -1.366, 24.268], [7.276, 7.384, 23.845], [4.95, 5.561, 20.444], [2.024, 0.383, 23.844], [10.286, 5.595, 20.558], [0.772, 3.886, 22.257], [1.251, -1.222, 19.086], [0.476, 7.618, 20.04], [7.221, 6.923, 17.894], [3.494, 0.386, 22.455], [8.746, 7.384, 22.454], [8.743, 3.886, 22.453], [3.61, 5.566, 18.707], [7.33, 1.854, 20.32], [10.378, 3.857, 18.15], [6.098, 1.629, 18.028], [8.422, 2.136, 24.271], [6.022, 0.377, 22.261], [3.583, 4.747, 15.043], [0.771, 0.376, 22.259], [3.803, 2.088, 17.992], [4.797, -1.41, 20.601], [7.274, 0.383, 23.845], [7.476, -0.081, 17.195], [3.244, 8.905, 19.044], [0.608, 3.848, 20.139], [8.919, 0.53, 20.097], [6.174, 3.731, 20.149], [4.609, 2.136, 22.748], [5.677, 0.478, 20.136], [3.172, 5.635, 24.269], [6.022, 7.383, 22.261], [2.462, 7.115, 19.809], [9.86, -1.364, 22.742], [7.274, 3.885, 23.846], [3.494, 7.385, 22.454], [0.731, 2.137, 24.213], [4.61, 5.637, 22.744], [5.982, -1.364, 24.217], [0.73, -1.365, 24.215], [9.658, -1.339, 20.662], [5.739, 7.163, 16.467], [7.066, 6.949, 15.091], [9.86, 5.636, 22.742], [4.103, 1.056, 16.371], [4.415, 1.647, 14.247], [5.369, 3.298, 15.618], [6.295, 7.34, 19.947], [4.111, 7.896, 15.434], [0.669, 8.137, 15.742], [1.901, 6.186, 17.488], [8.959, 7.696, 14.917], [3.093, 3.223, 14.014], [3.994, -0.969, 15.836], [1.001, 2.74, 17.226], [4.463, 5.592, 16.758], [6.002, 1.273, 12.869], [7.469, 1.531, 15.905], [9.775, 5.926, 16.121], [0.392, 1.7, 16.102], [0.461, -0.484, 17.112], [8.826, -1.092, 16.189], [1.67, 1.632, 18.332], [9.884, 7.158, 18.491], [1.962, 0.765, 12.028], [9.257, 0.545, 18.182], [0.966, 6.489, 16.136], [6.597, 2.771, 16.687]]}, "notes_on_the_results": {"known_limit": "Where our DFT code holds a lanthanide's 4f shell in the core, it uses pslibrary's PAW files with an added f projector. That projector was set by agreement with VASP, so a repeat in VASP isn't wholly independent. "}, "run_times": ["melt and quench of 2 cells with the learned potential PET-MAD, 64 runs (168 atoms): 2,543 to 5,725 s each on 4 vCPUs (AMD EPYC, Intel Xeon).", "r²SCAN relaxation in our DFT code, 128 runs (168 atoms): 115 to 1,198 s each on 16 vCPUs (AMD EPYC, Intel Xeon).", "HSE06 single point in our DFT code, 4 runs (168 atoms): 693 to 1,513 s each on 16 vCPUs (AMD EPYC, Intel Xeon)."]}